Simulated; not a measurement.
{"property": "adsorption energy", "adsorbate": "SiMe3(NMe2)", "adsorbate_name": "(dimethylamino)trimethylsilane", "adsorbate_formula": "C5H15NSi", "surface": "α-quartz SiO₂(0001) with 9.7 geminal silanols per nm²", "series": ["Adsorption of trimethylsilyl compounds, Me3SiX, on α-quartz SiO₂(0001) with 9.7 geminal silanols per nm², changing the group X", "Adsorption of SiMe3(NMe2) on hydroxylated SiO₂, changing its form and face", "Adsorption of SiMe3(NMe2) on α-quartz SiO₂(0001), changing how the surface is ended"], "definition": "The energy of the slab with one adsorbate, less those of the relaxed clean slab and the free adsorbate, so that a negative one means binding. It has no zero-point, thermal or spin–orbit term.", "method": "Plane-wave PAW DFT in our DFT code, with a dipole correction and Gaussian smearing of 0.01 eV, extrapolated to none. r²SCAN+rVV10 relaxed the slabs at a cutoff of 570 eV with the Γ point. rev-vdW-DF2, RPBE-D3, HSE06-D3 and ωB97M-V are self-consistent single points on those structures, at 510 eV (570 for ωB97M-V). D3 is the dftd3 library's, with zero damping for RPBE and Becke–Johnson damping for HSE06. VASP 6.6.1 repeated the main single points at 600 eV, from two starts of the spins and with a free moment. The free adsorbate is in a box, at Γ, relaxed from a conformer that the learned potential OrbMol chose. Our DFT code's cutoffs are the middle of a smooth edge, and its single points have its search for lower electronic states. The slab's runs have no spin, and that with the adsorbate was tested for a magnetic state.", "slab": "The slab was cut from the bulk crystal, with five planes of Si. Its lowest layers are held at the bulk's places, and their cut bonds are capped with OH. Its top was annealed with the learned potential PET-MAD-S 1.6, and r²SCAN+rVV10 then chose among several forms. Its cell has 35 Si, 84 O and 28 H, and one adsorbate on one side, which is 0.70 per nm².", "search": "The learned potential PET-MAD with D3 and another learned potential proposed poses from 240 starts and 48 further moves. DFT took a few steps in 10 trials, and went on to relax 5. The search was for the whole molecule, and didn't look for its reactions, whose products may lie much lower. Starts were put in contact, so a barrier may lie between the gas and a structure here.", "known_errors": "Against 14 measured energies of small molecules on hydroxylated silica, r²SCAN+rVV10 failed our check. It missed them by 0.51 eV on average (95% of their mean), mostly binding too strongly, and changes between like cases by 0.30 eV (326%). The other methods' errors in the energies were 83% in rev-vdW-DF2, 78% in RPBE-D3, 101% in HSE06-D3 and 93% in ωB97M-V. All but one of those cases set a powder against the best site of a small patch of glass, which has deep hollows and strained Si. They leave out additions across a Si–O bond, by a rule made after the first results. On quartz, the one crystal, r²SCAN+rVV10's error was 5%. None of those adsorbates had Si. In 76 adsorptions of molecules on silicon and, less often, its oxide and nitride, mostly weak ones, the mean differences from our values corrected to CCSD(T) were 8% (0.05 eV) for r²SCAN+rVV10, 10% for rev-vdW-DF2, 12% for ωB97M-V, 15% for RPBE-D3 and 17% for HSE06-D3. In 70 random cases, two searches that were at least as thorough as this one differed by over 0.05 eV in five (by up to 1.2 eV, or about 50%), and in a sixth only one of them found a minimum with the molecule whole. So a lower structure is missed in a few per cent or more. In 25 cases, 1.3 to 2 times the area moved the energy by 0.02 eV on average (1%), and 0.19 at most. In 27 cases on nine crystalline faces, a slab half as thick again moved it by 0.01 eV on average (1%) and 0.08 at most, but on rutile TiO₂(110) the thickness moved it by up to 0.3 eV (12%).", "adsorption_energy_eV": {"r²SCAN+rVV10": -0.81, "rev-vdW-DF2": -0.76, "RPBE-D3": -0.73, "HSE06-D3": -0.8, "ωB97M-V": -0.72, "r²SCAN+rVV10 in VASP": -0.82}, "agreement": "The 5 functionals agree on the sign. They span 0.09 eV, or 11% of r²SCAN+rVV10's value.", "log10_of_the_desorption_rate_per_s": {"about": "Only an estimate, which takes the binding energy for the barrier. Its prefactor of 1e16 per second is assumed, and could be off by two or three powers of ten. Each 0.1 eV of error in the energy is about another, and r²SCAN+rVV10 mostly binds too strongly, so the true rate is probably higher, and may lie outside the range. A reaction may come first.", "150 °C": {"r²SCAN+rVV10": 6, "range_over_the_functionals": [6, 7]}, "300 °C": {"r²SCAN+rVV10": 9, "range_over_the_functionals": [9, 10]}}, "in_r²SCAN+rVV10": {"geometry": {"about": "A bond here is a distance within 0.4 Å of the sum of two covalent radii, or 0.3 Å with H.", "binding": "No atom of it is within bonding distance of the surface. It accepts 1 hydrogen bond.", "hydrogen_bonds_ang": [{"surface O–H···N": 1.49}], "height_of_its_lowest_C_over_the_outermost_O_ang": 2.26, "its_most_changed_bonds_free_and_adsorbed_ang": {"Si–N": [[1.735, 1.786]], "C–N": [[1.449, 1.47], [1.449, 1.469]], "Si–C": [[1.869, 1.859], [1.877, 1.868], [1.869, 1.863]]}, "largest_move_in_the_slab_but_for_H_ang": {"O": 0.3}, "shortest_distance_to_its_periodic_images_ang": 7.0}, "parts_of_the_energy_eV": {"straining_the_slab": 0.56, "straining_the_adsorbate": 0.06, "joining_the_two_in_those_shapes": -1.43}, "rVV10's_term_within_the_whole_eV": -0.35, "bader_charges_e": {"net_on_the_adsorbate's_atoms": 0.14, "at_its_closest_bonds_before_and_after": {"surface H (which had bonds to 1 O)": [0.64, 0.62], "adsorbate N (which had bonds to 2 C and 1 Si)": [-1.51, -1.46]}}, "dipole_of_the_free_adsorbate_debye": 0.21, "shift_of_the_vacuum_level_on_adsorption_eV": -0.81, "structure": {"about": "In Å, from the slab's nearest atom, with z along the outward normal.", "cell_ang": [[12.878, 0.0, 0.0], [-6.439, 11.153, 0.0], [0.0, 0.0, 30.0]], "adsorbate": ["Si -0.79 1.17 2.16", "C 0.73 2.24 2.22", "H 1.23 2.28 1.25", "H 0.45 3.26 2.48", "H 1.46 1.90 2.96", "C -2.09 1.94 1.06", "H -3.03 1.38 1.07", "H -1.74 1.99 0.03", "H -2.31 2.95 1.40", "C -1.46 0.86 3.87", "H -2.36 0.25 3.85", "H -1.72 1.81 4.36", "H -0.73 0.36 4.51", "C 0.91 -0.99 1.94", "N -0.31 -0.38 1.41", "C -1.39 -1.38 1.29", "H 1.73 -0.28 1.92", "H 1.19 -1.85 1.31", "H 0.77 -1.35 2.97", "H -2.28 -0.92 0.88", "H -1.62 -1.84 2.25", "H -1.07 -2.17 0.60"], "nearest_atoms_of_the_slab": ["H 0.00 0.00 0.00", "O -3.25 -0.39 -1.30", "H 0.44 1.89 -1.21", "H -3.62 -1.29 -1.27", "O 0.23 0.30 -1.00", "O 1.64 -1.98 -1.32", "O 0.76 2.83 -1.35", "O -2.49 1.72 -2.57", "H 1.24 -2.87 -1.24", "O -4.69 1.88 -1.14", "H 2.65 3.19 -1.15", "H -1.89 4.75 -1.08", "Si -3.79 0.89 -2.09", "H -4.28 3.54 -1.20", "O -0.94 4.95 -1.06", "O -3.77 -3.07 -1.08", "O -1.56 -2.98 -2.54", "H -0.07 -4.78 -1.12", "Si -0.01 4.04 -2.07", "H -5.65 1.68 -1.13", "H 3.62 -1.63 -1.10", "O -3.88 4.43 -1.34", "O 3.61 3.36 -1.11", "O 0.88 -4.59 -1.09", "Si 0.96 -0.69 -2.05", "Si -2.80 -3.92 -2.09", "O -2.04 -5.16 -1.38", "O -0.95 3.65 -3.34"]}}, "orbital_levels_from_the_vacuum_eV": {"about": "A thin slab's edges differ from a thick crystal's, and may be those of either face. An empty level within 1.2 eV of the vacuum is left out.", "r²SCAN+rVV10": {"clean_slab_over_the_whole_zone": {"highest_filled": -8.37, "lowest_empty": -1.91}, "free_adsorbate": {"highest_filled": -4.97}, "with_the_adsorbate_on_the_mesh": {"highest_filled": -6.07, "shares_of_those_on_the_adsorbate": [0.77]}}, "HSE06": {"clean_slab_over_the_whole_zone": {"highest_filled": -9.29, "lowest_empty": -1.64}, "free_adsorbate": {"highest_filled": -5.67}, "with_the_adsorbate_on_the_mesh": {"highest_filled": -6.75, "shares_of_those_on_the_adsorbate": [0.78]}}}, "runs_below": "They are those on the slab with its adsorbate, and any that ran out of memory. The references' had like inputs, and are left out with their warnings. The first steps were stopped after six on purpose, which our DFT code can call a failure.", "run_times": ["relaxations with a learned potential, and not DFT (169 atoms): 42 s on one shared H100.", "search for poses with the learned potential PET-MAD-S 1.6.0 and D3 (169 atoms): 2,296 s on 16 vCPUs (AMD EPYC).", "r²SCAN+rVV10 first steps from several poses in our DFT code, 3 runs (169 atoms): 204 to 577 s each on 8 vCPUs (AMD EPYC, Intel Xeon).", "r²SCAN+rVV10 relaxation in our DFT code, 5 runs (169 atoms): 190 to 449 s each on 8 vCPUs (AMD EPYC).", "r²SCAN+rVV10 single point in our DFT code, 2 runs (169 atoms): 132 to 195 s each on 8 vCPUs (AMD EPYC).", "rev-vdW-DF2 and RPBE single points in our DFT code (169 atoms): 68 s on 8 vCPUs (AMD EPYC).", "HSE06 single point in our DFT code (169 atoms): 15 s on one H200.", "ωB97M-V single point in our DFT code (169 atoms): 21 s on one H200."]}